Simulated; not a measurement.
{"formula": "Cu3Sn", "space_group": "Cmcm", "property": "a calculation that gave no result", "of": {"calculation": "the Raman spectrum"}, "method": {"name": "the Raman spectrum, for the crystal as relaxed in r²SCAN", "program": "dft"}, "notes": ["The remaining notes are on the crystal's structure and ground state.", "r²SCAN puts grey tin, the reference for Sn, about 0.1 eV per atom too far below white tin, the metal (against the real difference in Mehl et al., arXiv:2010.07168). So a metal's formation energy can be about 0.1 eV too high for each Sn atom, as our fit to measured intermetallics also finds, with a wide scatter. That changes its energy above the hull only where elemental Sn is a competing phase."], "structure": {"cell": {"a": 5.481, "b": 47.903, "c": 4.274}, "sites": [["Cu", "4c", 0, 0.0302, 0.25], ["Cu", "4c", 0, 0.1293, 0.25], ["Cu", "4c", 0, 0.2295, 0.25], ["Cu", "4c", 0, 0.3299, 0.25], ["Cu", "4c", 0, 0.4305, 0.25], ["Cu", "8g", 0.2367, 0.9843, 0.25], ["Cu", "8g", 0.2439, 0.5843, 0.25], ["Cu", "8g", 0.2459, 0.6845, 0.25], ["Cu", "8g", 0.2465, 0.7845, 0.25], ["Cu", "8g", 0.2485, 0.8845, 0.25], ["Sn", "4c", 0, 0.534, 0.25], ["Sn", "4c", 0, 0.6344, 0.25], ["Sn", "4c", 0, 0.7344, 0.25], ["Sn", "4c", 0, 0.8343, 0.25], ["Sn", "4c", 0, 0.9336, 0.25]], "relaxed_in": "r²SCAN", "starting_structure": "a measured one from the Crystallography Open Database"}, "ground_state": {"method": "r²SCAN", "program": "dft", "energy_above_hull_meV_per_atom": 31, "magnetic_order": "none"}, "notes_on_the_results": {"notes": ["It was stopped before it finished."]}, "run_times": {"this_calculation": ["r²SCAN DFPT Γ-point phonons with their ground state, unfinished (40 atoms, 196 k-points): 10 h on 32 vCPUs (AMD EPYC)."]}}